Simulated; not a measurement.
{"formula": "Ni3RhAl4", "space_group": "P4/mmm", "property": "Bader charges", "method": {"name": "r²SCAN, with Bader's analysis of the density", "program": "our DFT code", "known_error": "In our tests on over 100 crystals, our DFT code's and VASP's mean charges of an element differed by 0.01 e in the median, and by about 0.3 e at most, in perchlorates, where our DFT code's match a calculation with all the electrons."}, "notes": ["Sites are numbered by element in the order of the structure's list, and are given only where an element's atoms differ by 0.05 e or more.", "A Bader charge is not an oxidation state: in a salt it's usually smaller, and in an alloy it also counts how the atoms share the space.", "Our own script averages the atoms' charges, and gives any maximum of the density on a bond between two like atoms of a non-metal or metalloid to those atoms.", "Electrons between the atoms, as in an electride, count as an atom's unless the density has a maximum there."], "values": {"mean_charges_e": {"Ni": -1.82, "Rh": -2.21, "Al": 1.92}, "charges_of_unlike_sites_e": {"Al1": 1.83, "Al2": 2.0}, "mean_basin_volumes_Å3": {"Ni": 17.7, "Rh": 21.4, "Al": 5.6}}, "structure": {"cell": {"a": 2.901, "c": 11.532}, "sites": [["Ni", "1a", 0, 0, 0], ["Ni", "2g", 0, 0, 0.2456], ["Rh", "1b", 0, 0, 0.5], ["Al", "2h", 0.5, 0.5, 0.1223], ["Al", "2h", 0.5, 0.5, 0.3668]], "relaxed_in": "r²SCAN", "starting_structure": "a calculated one from the Alexandria database"}, "ground_state": {"method": "r²SCAN", "program": "our DFT code", "energy_above_hull_meV_per_atom": 12, "magnetic_order": "none"}, "run_times": {"this_property": ["Our DFT code, r²SCAN single point with Bader charges (8 atoms, 864 k-points): 23 s on 4 vCPUs (AMD EPYC)."]}}